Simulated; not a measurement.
{"formula": "YRuRh2Ga4", "space_group": "R-3m", "property": "relaxed structure and formation energy", "method": {"name": "r²SCAN", "program": "dft", "known_error": "On alloys and other crystals with few anions or none in our tests, it missed measured formation enthalpies by 0.05 eV per atom and volumes by 1.5% on average. Its competing phases and elements may have used any of our builds. Put on one zero, their energies agreed within 0.13 meV per atom in nine of ten, but about one magnetic run in fifty ended in another state."}, "notes": ["A learned potential took the relaxation's first steps, and DFT finished it. No distortion of lower symmetry was looked for, except any that an order of spins or orbitals brings, so the crystal may be unstable against one.", "The hull is built from a list of measured and predicted phases of these elements, in the same method. Most of those were relaxed by a learned potential and then loosely by DFT, which in a few left the potential's cell as it was.", "In our tests the cohesive energies of 22 transition metals missed by 0.4 eV per atom on average, and a compound carries its elements' errors in proportion.", "The states at the Fermi level are averaged over about 0.1 eV.", "A label such as Ga1 counts that element's sites, in the structure's order.", "The formation energy is relative to hcp Y (ferromagnetic in r²SCAN, unlike the real metal; the moments lower that metal by about 40 meV per Y atom), hcp Ru, fcc Rh and α-Ga.", "Our list of phases has no other structure of this formula, so none was compared."], "structure": {"cell": {"a": 4.185, "c": 25.702}, "sites": [["Y", "3a", 0, 0, 0], ["Ru", "3b", 0, 0, 0.5], ["Rh", "6c", 0, 0, 0.2385], ["Ga", "6c", 0, 0, 0.1327], ["Ga", "6c", 0, 0, 0.4015]], "relaxed_in": "r²SCAN", "before_relaxation": {"source": "a calculated one from the Alexandria database", "space_group": "R-3m", "cell": {"a": 4.231, "c": 25.685}, "sites": [["Y", "3a", 0, 0, 0], ["Ru", "3b", 0, 0, 0.5], ["Rh", "6c", 0, 0, 0.2393], ["Ga", "6c", 0, 0, 0.1323], ["Ga", "6c", 0, 0, 0.3998]]}}, "values": {"formation_energy_eV_per_atom": -0.683, "energy_above_hull_meV_per_atom": 55, "cohesive_energy_eV_per_atom": 4.76, "band_gap_eV": 0.0, "states_at_fermi_level_per_eV_per_atom": 0.32, "unenhanced_sommerfeld_coefficient_mJ_per_K2_per_mol_of_atoms": 0.75, "density_g_per_cm3": 8.62, "volume_Å3_per_atom": 16.24, "magnetic_order": "none", "dimensions_of_bonding": 3, "is_polar": false, "nearest_neighbours_Å": {"Rh–Ga": 2.51, "Ru–Ga": 2.53, "Y–Ga": 2.98}, "neighbours": {"Y": "8 Ga (6 at 2.98 and 2 at 3.41 Å) and 6 Rh at 3.43 Å", "Ru": "8 Ga (2 at 2.53 and 6 at 2.57 Å) and 6 Rh at 3.04 Å", "Rh": "7 Ga (3 at 2.51, 3 at 2.60 and 1 at 2.72 Å), 3 Ru at 3.04 Å and 3 Y at 3.43 Å", "Ga1": "3 Ru at 2.57 Å, 4 Rh (3 at 2.60 and 1 at 2.72 Å), 6 Ga (3 at 2.93 and 3 at 2.98 Å) and 1 Y at 3.41 Å", "Ga2": "3 Rh at 2.51 Å, 1 Ru at 2.53 Å, 3 Ga at 2.93 Å and 3 Y at 2.98 Å"}, "lowest_mixture_of_other_formulas": [{"formula": "Y2Rh3Ga5", "space_group": "Ibam", "share_of_atoms": 0.483, "formation_energy_eV_per_atom": -0.876, "structure_is_from": "OQMD"}, {"formula": "RuRhGa2", "space_group": "Fm-3m", "share_of_atoms": 0.33, "formation_energy_eV_per_atom": -0.578, "structure_is_from": "the Materials Project"}, {"formula": "Y2Ru5Ga9", "space_group": "I4/mmm", "share_of_atoms": 0.136, "formation_energy_eV_per_atom": -0.569, "structure_is_by_analogy": true}, {"formula": "Y2Rh4Ga3", "space_group": "Cmce", "share_of_atoms": 0.051, "formation_energy_eV_per_atom": -0.909, "structure_is_from": "OQMD"}], "energy_above_that_mixture_meV_per_atom": 55}, "notes_on_the_results": {"notes": ["No lower state came from starting with parallel spins."]}, "run_times": {"relaxation_and_ground_state": ["The learned potential PET-MAD, first guess at the structure, which DFT may not use (8 atoms): 16 s on 4 vCPUs (AMD EPYC).", "r²SCAN single point, 5 runs (8 atoms): from 7 s (338 k-points, light settings) to 15 s (338 k-points, spin-polarised, light settings) on 4 vCPUs (AMD EPYC), summing to 54 s.", "r²SCAN relaxation (8 atoms, 392 k-points, 5 steps): 9 s on 16 vCPUs (AMD EPYC).", "r²SCAN single point with band energies (8 atoms, 432 k-points, bands at 208 k-points): 7 s on 16 vCPUs (AMD EPYC).", "Together these used 8.9 vCPU-minutes."]}}